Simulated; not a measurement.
{"formula": "TiAu", "space_group": "P4/mmm", "property": "altermagnetism and spin splitting", "method": {"name": "r²SCAN", "program": "dft", "known_error": "Its classing of a given order agreed with a second analysis for all 137 antiferromagnets in our tests, so it is as sure as the calculated order and structure."}, "notes": ["The values leave out spin–orbit coupling.", "The remaining notes are on the crystal's structure and ground state.", "r²SCAN can give a metal moments that are too large, or that the real one lacks, and can choose the wrong order."], "caution": "The crystal's structure or ground state is in some doubt; see the notes after the results.", "structure": {"cell": {"a": 2.93, "c": 3.938}, "sites": [["Ti", "1a", 0, 0, 0], ["Au", "1d", 0.5, 0.5, 0.5]], "relaxed_in": "r²SCAN", "starting_structure": "a calculated one from the Materials Project"}, "values": {"is_altermagnet": false, "largest_spin_moment_within_a_sphere_μB": 0.8}, "measured": ["Measured on TiAu (orthorhombic Pmma): ordered moment 0.15 μB (for Ti, neutron diffraction).", "Measured on TiAu (Pmma): ordered moment 0.15 μB (for Ti, at 2 K, by neutron diffraction, on a polycrystal)."], "ground_state": {"method": "r²SCAN", "program": "dft", "energy_above_hull_meV_per_atom": 47, "magnetic_order": "antiferromagnetic"}, "notes_on_the_results": {"notes": ["In the calculated order, spins are parallel out to 2.93 Å, and opposed in all of the Ti–Ti pairs at 3.94 Å and in none at 4.14 Å. The real crystal's pattern can be another.", "It isn't an altermagnet, since a translation takes one spin's atoms to the other's, which makes the two spins' bands the same at every k-point. None of the orders that were searched is one.", "The remaining notes are on the crystal's structure and ground state.", "The crystal's relaxation began in space group Pm-3m with 2 atoms in the primitive cell, and didn't keep that symmetry.", "The crystal lies 47 meV per atom above another structure of this formula, one from the Materials Project in space group Pmma.", "Against the structure on which the magnetic orders were first compared, the lowest one's relaxation strains the crystal by up to 19.0%."]}}